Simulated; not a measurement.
{"formula": "RbLiBa2I6", "space_group": "R3", "property": "electric field gradients and quadrupole couplings", "method": {"name": "r²SCAN+rVV10", "program": "dft", "known_error": "In our tests on 74 crystals, 83 quadrupole couplings of various elements lay typically 10% from the measured ones, and within 25% four times in five, though small ones can be far off."}, "notes": ["The gradients are for atoms at rest. Vzz is the tensor's principal value of largest size. A coupling is the size of eQVzz/h, for the isotope's tabulated quadrupole moment Q (Stone, IAEA, INDC(NDS)-0833, 2021). A site's number counts its element's sites in the structure's order.", "Spin–orbit coupling is left out, which can move the gradients at and beside I. In our tests it moved some heavy elements' by next to nothing, and Bi's in Bi₂Se₃ by over half.", "The remaining notes are on the crystal's structure and ground state.", "The gap of a halide in r²SCAN+rVV10 is typically 25 to 35% too narrow, by our tests.", "With spin–orbit coupling a gap in r²SCAN+rVV10 is usually too narrow, so it needn't be nearer the real one than the gap without."], "caution": "Some of these results are doubtful; see the notes after them.", "values": {"sites": {"Rb": {"Vzz_1e21_V_per_m2": 1.32, "asymmetry": 0.0, "isotope": "87Rb", "quadrupole_coupling_size_MHz": 4.28, "highest_NQR_line_MHz": 2.14}, "Li": {"Vzz_1e21_V_per_m2": 0.0}, "Ba1": {"Vzz_1e21_V_per_m2": 1.11, "asymmetry": 0.0, "isotope": "137Ba", "quadrupole_coupling_size_MHz": 6.33, "highest_NQR_line_MHz": 3.17}, "Ba2": {"Vzz_1e21_V_per_m2": 3.65, "asymmetry": 0.0, "isotope": "137Ba", "quadrupole_coupling_size_MHz": 20.8, "highest_NQR_line_MHz": 10.4}, "I1": {"Vzz_1e21_V_per_m2": -8.05, "asymmetry": 0.27, "Vzz_axis": "at 82° to its shortest bond (to Li)", "isotope": "127I", "quadrupole_coupling_size_MHz": 134, "highest_NQR_line_MHz": 39.6}, "I2": {"Vzz_1e21_V_per_m2": 6.73, "asymmetry": 0.84, "Vzz_axis": "at 81° to its shortest bond (to Li)", "isotope": "127I", "quadrupole_coupling_size_MHz": 112, "highest_NQR_line_MHz": 30.4}}}, "structure": {"cell": {"a": 8.512, "c": 22.462}, "sites": [["Rb", "3a", 0, 0, 0], ["Li", "3a", 0, 0, 0.4868], ["Ba", "3a", 0, 0, 0.2906], ["Ba", "3a", 0, 0, 0.8019], ["I", "9b", 0.0142, 0.3758, 0.2283], ["I", "9b", 0.0058, 0.7213, 0.4026]], "relaxed_in": "r²SCAN+rVV10", "starting_structure": "a calculated one from the Alexandria database"}, "ground_state": {"method": "r²SCAN+rVV10", "program": "dft", "energy_above_hull_meV_per_atom": 100, "magnetic_order": "none"}, "notes_on_the_results": {"notes": ["By Löwdin's projections, I1's p orbital along the axis of Vzz holds 1.88 electrons, and the two across it 1.82 each on average; I2's p orbital along the axis of Vzz holds 1.78 electrons, and the two across it 1.87 each on average. These counts move charge from anions to cations, so they compare only between sites with like neighbours, and to about 0.03 electron. In our tests an imbalance of under 0.2 electron followed the gradient poorly.", "At Li, Vzz is under 0.005 in size, and is counted as zero.", "Where the asymmetry is near 1, Vzz's sign and axis say little."]}, "run_times": {"this_property": ["r²SCAN+rVV10 single point with electric field gradients (10 atoms, 98 k-points): 64 s on 4 vCPUs (Intel Xeon).", "r²SCAN+rVV10 single point (10 atoms, 98 k-points): 83 s on 4 vCPUs (Intel Xeon).", "Together these used 9.8 vCPU-minutes."]}}